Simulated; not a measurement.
{"formula": "ScTiRuO6", "space_group": "P-31c", "property": "refractive index and optical absorption", "method": {"name": "r²SCAN by independent particles, moved to HSE06's gap, without excitons, local fields, phonons or spin–orbit coupling", "program": "dft", "known_error": "We have no test on magnets, and in our tests on 54 other crystals with direct gaps over 1.2 eV, it missed the refractive index measured below the gap by 3% on average."}, "notes": ["In a magnet one shift for all transitions is crude, and those within an ion's own shell, which colour many such crystals, are missing. Its magnetic order, with its orbitals, has less symmetry than the given structure, and so adds to any difference between polarisations. Domains, or warmth, would average that part out.", "The onsets share the error of HSE06's gap. In our one test on a magnet of a 4d or 5d metal HSE06's gap was about 2 eV wider than the measured one, and in 44 magnetic insulators of 3d metals it missed by 0.7 eV on average.", "The remaining notes are on the crystal's structure and ground state.", "A non-collinear magnetic order, of which none was calculated, may be lower.", "r²SCAN can choose the wrong magnetic order, or give one to a crystal that really has none."], "caution": "Some of these results are doubtful; see the notes after them.", "structure": {"cell": {"a": 5.022, "c": 9.134}, "sites": [["Sc", "2b", 0, 0, 0], ["Ti", "2c", "1/3", "2/3", 0.25], ["Ru", "2d", "2/3", "1/3", 0.25], ["O", "12i", -0.0013, 0.3467, 0.1343]], "relaxed_in": "r²SCAN", "starting_structure": "a calculated one from the Alexandria database"}, "values": {"refractive_index_at_long_wavelengths": 2.5, "electronic_permittivity": 6.27, "refractive_index_at_589_nm": 2.74, "refractive_index_at_589_nm_by_polarisation": {"across c": 2.82, "along c": 2.57}, "birefringence_at_long_wavelengths": 0.203, "birefringence_at_589_nm": 0.26, "abbe_number": null, "onset_of_direct_absorption_at_1_per_μm_eV": 2.54, "onset_above_band_gap_eV": 0.06, "onset_of_direct_absorption_at_10_per_μm_eV": 2.68, "direct_absorption_at_589_nm_per_μm": 0, "efficiency_of_an_ideal_solar_cell_0.5_μm_thick_by_direct_absorption_percent": 11.6}, "ground_state": {"method": "r²SCAN", "program": "dft", "energy_above_hull_meV_per_atom": 13, "magnetic_order": "antiferromagnetic"}, "notes_on_the_results": {"notes": ["Every transition is moved up by 1.23 eV, which makes the least direct gap 2.52 eV, as in HSE06. The band gap in HSE06 is 2.48 eV, and without phonons nothing is absorbed between the two.", "The transition across r²SCAN's least direct gap is weak: its Kane energy 2|p|²/m is 0.01 eV, as a mean over polarisations (0.00 across c and 0.03 along c). The first transition at that point whose mean Kane energy is 1 eV or more lies 2.87 eV higher.", "The polarisations' onsets lie close together: their spread, from where one reaches 1 per μm to where all do, is 0.03 eV.", "Up to 10 eV, the mean ε₂, smoothed by 0.1 eV, has 5 peaks, of which the lowest in energy and the most prominent are 4.2 at 3.0 eV, 5.7 at 4.6 eV, 6.5 at 7.6 eV and 6.3 at 9.6 eV.", "The mean index rises by 0.4495 from 656 to 486 nm, for an Abbe number of 3.9, which doesn't count, since the crystal absorbs at or near those wavelengths.", "Sunlight (AM1.5G) offers 6.5 mA/cm² above the band gap of 2.48 eV, of which a film 500 nm thick on a mirror, with no reflection at its front, absorbs 5.8. With only the radiative loss of a perfect absorber with that gap, a film's efficiency would be 11.6%.", "The order of its spins splits polarisations that the given structure makes alike, so the spread of the onsets is unsure, and the birefringence may owe something to that order.", "The remaining notes are on the crystal's structure and ground state.", "Without a U, the gap in r²SCAN of a compound with moments on an open d shell can be several times too narrow.", "The ground state leaves out spin–orbit coupling, which is strong on Ru, and can change or remove the moments, and with them the order and any gap."]}, "run_times": {"this_property": ["HSE06 single point with band energies (72 atoms, 4 k-points, bands at 8 k-points, spin-polarised): 3.8 min on 32 vCPUs (AMD EPYC).", "r²SCAN single point with independent-particle optics (72 atoms, 64 k-points, 605 bands, k·p interpolation between the k-points, spin-polarised): 9.9 min on 16 vCPUs (AMD EPYC).", "r²SCAN single point with independent-particle optics (72 atoms, 64 k-points, 1 k-point for the optics, 208 empty bands, spin-polarised): 6.8 min on 16 vCPUs (AMD EPYC).", "Together these used 6.5 vCPU-hours."]}}